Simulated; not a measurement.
{"formula": "Ba2LaBiO6", "space_group": "C2/m", "property": "point defect", "of": {"defect": "Zr on La's site"}, "method": {"name": "HSE06 supercell at one k-point, with the atoms held where r²SCAN left them after a search in PBEsol, and corrected for its size", "program": "VASP 6.6.1, with our DFT code for the band gap and the permittivities, and pydefect 0.10.1 for the correction", "known_error": "Twenty donors' levels were 0.13 eV from measured ones on average, but the eight deeper than 0.1 eV were 0.3 off and the worst 1.2."}, "notes": ["Charges from +2 to −1 were calculated, in a supercell of 60 atoms whose images lie 10.7 Å apart. There, at one mean-value k-point, away from Γ, VASP relaxed eleven defect structures with PBEsol, and then, with r²SCAN, the best at each charge that the defect held. A relaxation stops, often at its first step in the second functional, once it is predicted to gain under 4 meV more in the first or 8 meV in the second, and that gain is counted. One that runs out of steps may have up to 50 meV left. The size correction (after Kumagai and Oba) uses a static permittivity of 19 to 29 by axis.", "In such a compound of Bi, HSE06's gap may be too wide as well as too narrow, and the levels' depths err with it.", "The remaining notes are on the crystal's structure and ground state.", "The gap in r²SCAN is typically 20 to 30% too narrow, by our tests."], "caution": "Some of these results are doubtful; see the notes after them.", "structure": {"cell": {"a": 10.715, "b": 6.205, "c": 6.27, "beta": 125.11}, "sites": [["Ba", "4i", 0.2475, 0, 0.739], ["La", "2a", 0, 0, 0], ["Bi", "2d", 0, 0.5, 0.5], ["O", "4i", 0.266, 0, 0.1887], ["O", "8j", 0.043, 0.2613, 0.3099]], "relaxed_in": "r²SCAN", "starting_structure": "a calculated one from the Materials Project"}, "values": {"host_band_gap_eV": 3.5, "stable_charges": null, "transition_levels": [{"charges": "+1/-1", "above_valence_band_eV": null, "below_conduction_band_eV": null}]}, "ground_state": {"method": "r²SCAN", "program": "our DFT code", "energy_above_hull_meV_per_atom": 0, "magnetic_order": "none"}, "notes_on_the_results": {"notes": ["VASP then ran HSE06 on three of the defect's structures and on the perfect cell, with the atoms held. Those are the states that were stable in r²SCAN or might become so, and the hybrid hasn't tested any other charge. The valence-band top is the perfect cell's highest level, moved by r²SCAN's step from its k-point to the true top, and the gap of 3.5 eV is HSE06's by our DFT code. These values leave out spin–orbit coupling, which narrows the ground state's gap by 0.03 eV.", "The study in r²SCAN has these doubts. At a charge of −1, but for the move of the conduction-band bottom to HSE06's, electrons are bound hardly more deeply than in the perfect crystal, if at all, and may lie on the host. So that charge isn't counted. Whether a charge more negative than 0 is stable isn't known, since that turns on an energy that this method can't give. The hybrid ran only on its structures, so a level beside a charge of −1 isn't settled here either.", "A charge of +2 isn't counted, since its last carriers are probably the band's own, which only so small a cell holds near the defect.", "As the Fermi level rises through the gap, the defect's charge seems to go from +2 to +1, then −1. (+2/+1) isn't settled, and came out 0.00 eV above the valence-band top and 3.50 eV below the conduction-band bottom. (+1/−1) isn't settled: at a charge of 0, the search for a trapped electron found only one that has at most a quarter of its orbital on any one atom, and whose depth this method can't give. Such a carrier can still be a small polaron that one atom shares with its neighbours. By r²SCAN or r²SCAN+rVV10, with the self-interaction taken out, most that we examined had over two thirds of their orbital on seven atoms. Whatever that state's energy, the charges +1 and −1 cross 2.76 eV above the valence-band top and 0.74 eV below the conduction-band bottom, so the donor level is at least that deep. The charge of −1 may not be stable at all, since the state at a charge of 0 may lie lower.", "Counting from the valence-band top, the study from r²SCAN's energies, in the same gap, has (+1/−1) unsettled at 2.86 eV. Not all of that study's levels are settled.", "At a charge of +1, it has 6 O at 2.14 Å, where La had 6 O at 2.37 Å. At a charge of +2, with one unpaired electron and 58% of the atoms' spin on four O, it has 6 O at 2.13 Å, where La had 6 O at 2.37 Å. At a charge of −1, it has 6 O at 1.98 to 2.19 Å, where La had 6 O at 2.37 Å.", "Where Zr has a partly filled d or f shell, its levels are less sure, since its structures and spins are r²SCAN's, and a hybrid too can misplace such a shell. That near the valence-band top, and at so high a charge, (+2/+1) may not lie in the gap at all, given the error of the correction for the cell's size.", "Places off the site weren't searched at a charge of +1, and so small an ion may lie lower at one. Only the nearest neighbours are listed, so longer bonds may be left out."]}, "run_times": {"this_property": ["Our DFT code, r²SCAN single point (10 atoms, 60 k-points): 8 s on 4 vCPUs (AMD EPYC).", "Our DFT code, HSE06 single point with band energies (10 atoms, 60 k-points, bands at 6 k-points): 86 s on 16 vCPUs (AMD EPYC).", "Our DFT code, r²SCAN single point with band energies (10 atoms, 5×5×5 k-mesh, bands at 4 k-points): 12 s on 4 vCPUs (AMD EPYC).", "Our DFT code, r²SCAN DFPT Γ-point phonons, permittivity and Born charges with their ground state (10 atoms, 96 k-points, further k-points of its own for the field's response): 30 s on 16 vCPUs (AMD EPYC).", "pydefect, finite-size charge corrections, 19 runs: 2 to 3 s each on 4 vCPUs, summing to 42 s.", "Its runs, timed or not, include those on the perfect crystal, and the semilocal search for the defect's structures."]}}